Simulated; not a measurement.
{"formula": "PbCrO4", "space_group": "P2_1/c", "property": "the elastic constants, and the bulk, shear and Young's moduli", "method": {"name": "small strains, starting from the crystal as relaxed in SCAN", "program": "VASP 6.6.1", "run_in": "SCAN", "as_run": ["VASP strained the relaxed crystal, in SCAN."], "in_general": "The cell is strained slightly along each independent direction, its atoms are relaxed, and the elastic constants are read from the stresses, in the ground state's own method and magnetic order. The moduli are Hill's means for a dense polycrystal at 0 K. They say how a perfect crystal gives at first, and nothing of when it yields or breaks. Our DFT code, VASP or ABINIT gives the forces and stresses, and our own scripts fit the constants to them. Outside our DFT code they also relax the atoms, and they correct VASP's stress for its cutoff."}, "notes": ["VASP strained the relaxed crystal, in SCAN."], "structure": {"cell": {"a": 6.793, "b": 7.415, "c": 8.737, "beta": 127.37}, "sites": [["Pb", "4e", 0.1784, 0.1408, 0.2813], ["Cr", "4e", 0.3212, 0.6646, 0.2007], ["O", "4e", 0.1439, 0.6555, 0.6264], ["O", "4e", 0.1937, 0.508, 0.2469], ["O", "4e", 0.3476, 0.6004, 0.0326], ["O", "4e", 0.3972, 0.2106, 0.1119]], "relaxed_in": "SCAN", "starting_structure": "a measured one from the Crystallography Open Database"}, "values": {"bulk_modulus_in_GPa": 51, "shear_modulus_in_GPa": 22, "Young's_modulus_in_GPa": 58}, "notes_on_the_results": {"notes": ["Elastic constants in GPa (atoms relaxed under strains of about 1%, x along a and y in the plane of a and b): C₁₁ = 115, C₁₂ = 22.7, C₁₃ = 31.4, C₂₂ = 91.5, C₂₃ = 36.1, C₃₃ = 74.8, C₄₄ = 26.9, C₅₅ = 14.5, C₆₆ = 17.3, C₁₅ = 1.7, C₂₅ = −7.1, C₃₅ = −3.3, C₄₆ = −7.9.", "A polycrystal, by Hill's mean: bulk modulus 50.6 GPa, shear modulus 22.1 GPa, Young's modulus 57.9 GPa, Poisson's ratio 0.31."]}, "run_times": {"this_calculation": ["The learned potential PET-OMat, finite-difference Hessian to precondition DFT's relaxation, 9 runs (24 atoms): 11 to 15 s each on 4 vCPUs, summing to 1.8 min.", "VASP, SCAN relaxation in a fixed cell for the elastic constants, 5 runs (24 atoms, 60 k-points): from 27 min (6 steps) to 57 min (4 steps) on 16 vCPUs (AMD EPYC), summing to 3.8 h.", "VASP, SCAN relaxation in a fixed cell for the elastic constants, 4 runs (24 atoms, 60 k-points): from 26 min (6 steps) to 46 min (12 steps) on 32 vCPUs, summing to 2.6 h.", "Together these used 145 vCPU-hours."]}}